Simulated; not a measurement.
{"formula": "TlCrMo2O8", "space_group": "Pnma", "property": "phonon spectrum", "method": {"name": "harmonic phonons by finite displacements in r²SCAN+U", "program": "The DFT code for the forces and phonopy 4.13 for the interpolation, with our own scripts for the force constants and sums", "known_error": "In our tests of r²SCAN on magnetic insulators, mostly with a U, the highest optical frequency at Γ, without any longitudinal shift, was typically 1% from the measured one and at worst 35% (17 crystals), and the entropy, which lacks the spins' part, up to 22% too low (4)."}, "notes": ["The force constants are from frozen waves at 8 distinct wavevectors, on a superlattice that is at least 11 Å across.", "Its magnetic state has less symmetry than its space group, as has any distortion that comes with it, which can split modes, and where it makes two kinds of one named point, the softer is listed.", "The LO–TO splitting is from Born charges and ε∞ found by perturbation theory with PBEsol+U, on the crystal as relaxed in PBEsol+U, with a U of 2.8 eV on Cr and 4.38 eV on Mo, so the longitudinal modes and the highest frequency are less sure than the rest.", "The optical frequencies at Γ are without the shift of the longitudinal modes.", "The sums over the modes are given whether or not the crystal survives to each temperature, and leave out anharmonicity, thermal expansion and the spins' part.", "An instability between the calculated wavevectors could be missed, as could a weak one to a uniform strain.", "The Debye temperature is that of a Debye spectrum with the same mean frequency, and can lie far from the usual one, which rests on the sound waves.", "Wavevectors q are in the reciprocal axes of the conventional cell.", "The vibrations are calculated without spin–orbit coupling, which can shift them with such heavy atoms.", "The remaining notes are on the crystal's structure and ground state.", "In our tests on oxides, the gap in r²SCAN with a U missed measured ones by 0.5 eV on average, and was about as often too wide as too narrow.", "r²SCAN+U can choose the wrong magnetic order, or give one to a crystal that really has none."], "caution": "Some of these results are doubtful; see the notes after them.", "structure": {"cell": {"a": 14.824, "b": 5.65, "c": 8.895}, "sites": [["Tl", "4c", 0.1163, 0.25, 0.0686], ["Cr", "4c", 0.3757, 0.25, 0.1776], ["Mo", "4c", 0.2199, 0.25, 0.4909], ["Mo", "4c", 0.4738, 0.25, 0.7967], ["O", "4c", 0.1293, 0.25, 0.3702], ["O", "4c", 0.3184, 0.25, 0.3771], ["O", "4c", 0.3818, 0.25, 0.6763], ["O", "4c", 0.4378, 0.25, 0.9854], ["O", "8d", 0.0407, 0.5032, 0.7483], ["O", "8d", 0.2115, 0.5123, 0.6034]], "relaxed_in": "r²SCAN+U (U = 1 eV on Cr and 2.7 eV on Mo)", "starting_structure": "a calculated one from the Materials Project"}, "values": {"has_imaginary_modes": false, "highest_frequency_cm-1": 999, "optical_frequencies_at_gamma_cm-1": [24, 25, 31, 34, 40, 41, 42, 44, 44, 44, 45, 47, 50, 51, 57, 59, 63, 64, 67, 73, 77, 79, 89, 91, 97, 111, 115, 115, 116, 117, 118, 121, 129, 132, 135, 137, 137, 139, 150, 159, 162, 169, 174, 174, 174, 180, 194, 194, 198, 207, 211, 213, 214, 224, 232, 236, 239, 247, 256, 258, 259, 279, 283, 284, 290, 292, 292, 300, 300, 307, 311, 313, 320, 323, 326, 328, 336, 338, 342, 343, 345, 347, 347, 348, 349, 350, 355, 356, 357, 357, 361, 363, 363, 366, 367, 378, 382, 390, 391, 393, 394, 395, 397, 406, 413, 414, 420, 423, 433, 770, 771, 774, 774, 803, 805, 806, 808, 810, 812, 814, 826, 834, 853, 865, 867, 870, 883, 885, 899, 903, 939, 945, 947, 960, 962, 963, 964, 969, 976, 978, 981], "highest_longitudinal_frequency_at_gamma_cm-1": 998, "frequencies_at_zone_boundary_cm-1": {"q = (0, 0, 1/2)": [18, 18, 30, 30, 33, 33, 36, 36, 44, 44, 46, 46, 48, 48, 55, 55, 59, 59, 61, 61, 69, 69, 74, 74, 75, 75, 92, 92, 104, 104, 110, 110, 121, 121, 132, 132, 141, 141, 143, 143, 148, 148, 159, 159, 164, 164, 175, 175, 184, 184, 197, 197, 202, 202, 204, 204, 235, 235, 236, 236, 256, 256, 258, 258, 284, 284, 289, 289, 290, 290, 308, 308, 312, 312, 314, 314, 316, 316, 322, 322, 342, 342, 347, 347, 349, 349, 349, 349, 349, 349, 359, 359, 359, 359, 363, 363, 369, 369, 381, 381, 391, 391, 392, 392, 396, 396, 410, 410, 430, 430, 439, 439, 772, 772, 773, 773, 804, 804, 806, 806, 813, 813, 827, 827, 848, 848, 863, 863, 875, 875, 889, 889, 939, 939, 947, 947, 959, 959, 963, 963, 974, 974, 998, 998], "q = (1/2, 0, 0)": [23, 23, 23, 23, 31, 31, 36, 36, 38, 38, 40, 40, 45, 45, 48, 48, 59, 59, 59, 59, 70, 70, 77, 77, 79, 79, 94, 94, 108, 108, 112, 112, 123, 123, 127, 127, 130, 130, 138, 138, 144, 144, 165, 165, 169, 169, 177, 177, 183, 183, 197, 197, 211, 211, 215, 215, 225, 225, 234, 234, 257, 257, 261, 261, 277, 277, 287, 287, 292, 292, 295, 295, 313, 313, 320, 320, 327, 327, 328, 328, 340, 340, 343, 343, 349, 349, 350, 350, 351, 351, 358, 358, 360, 360, 363, 363, 366, 366, 382, 382, 393, 393, 394, 394, 395, 395, 413, 413, 418, 418, 438, 438, 770, 770, 774, 774, 804, 804, 807, 807, 812, 812, 830, 830, 851, 851, 869, 869, 882, 882, 901, 901, 932, 932, 948, 948, 960, 960, 964, 964, 971, 971, 984, 984], "q = (1/2, 0, 1/2)": [25, 25, 28, 28, 31, 31, 36, 36, 45, 45, 45, 45, 47, 47, 54, 54, 57, 57, 60, 60, 73, 73, 73, 73, 87, 87, 87, 87, 103, 103, 114, 114, 117, 117, 124, 124, 142, 142, 144, 144, 146, 146, 162, 162, 170, 170, 172, 172, 180, 180, 192, 192, 208, 208, 218, 218, 221, 221, 236, 236, 256, 256, 264, 264, 277, 277, 290, 290, 300, 300, 302, 302, 306, 306, 314, 314, 317, 317, 325, 325, 343, 343, 347, 347, 348, 348, 351, 351, 351, 351, 356, 356, 358, 358, 361, 361, 370, 370, 380, 380, 391, 391, 394, 394, 395, 395, 410, 410, 432, 432, 438, 438, 772, 772, 773, 773, 804, 804, 807, 807, 813, 813, 825, 825, 850, 850, 860, 860, 877, 877, 889, 889, 938, 938, 947, 947, 961, 961, 962, 962, 974, 974, 997, 997], "q = (0, 1/2, 1/2)": [32, 32, 34, 34, 37, 37, 39, 39, 46, 46, 48, 48, 69, 69, 73, 73, 77, 77, 92, 92, 93, 93, 98, 98, 108, 108, 108, 108, 120, 120, 128, 128, 136, 136, 142, 142, 142, 142, 144, 144, 156, 156, 157, 157, 200, 200, 200, 200, 201, 201, 210, 210, 223, 223, 226, 226, 229, 229, 242, 242, 250, 250, 254, 254, 264, 264, 272, 272, 273, 273, 289, 289, 292, 292, 297, 297, 314, 314, 314, 314, 330, 330, 334, 334, 344, 344, 345, 345, 355, 355, 361, 361, 369, 369, 369, 369, 375, 375, 378, 378, 397, 397, 399, 399, 405, 405, 406, 406, 411, 411, 417, 417, 796, 796, 799, 799, 799, 799, 801, 801, 828, 828, 829, 829, 857, 857, 862, 862, 873, 873, 873, 873, 944, 944, 945, 945, 955, 955, 958, 958, 975, 975, 981, 981], "q = (1/2, 1/2, 1/2)": [32, 32, 32, 32, 38, 38, 38, 38, 48, 48, 48, 48, 66, 66, 66, 66, 86, 86, 86, 86, 97, 97, 97, 97, 108, 108, 108, 108, 125, 125, 125, 125, 139, 139, 139, 139, 144, 144, 144, 144, 156, 156, 156, 156, 196, 196, 196, 196, 204, 204, 205, 205, 227, 227, 227, 227, 236, 236, 236, 236, 254, 254, 254, 254, 266, 266, 266, 266, 280, 280, 280, 280, 296, 296, 297, 297, 313, 313, 314, 314, 332, 332, 332, 332, 344, 344, 345, 345, 361, 361, 361, 361, 367, 367, 368, 368, 377, 377, 377, 377, 398, 398, 398, 398, 404, 404, 404, 404, 415, 415, 415, 415, 798, 798, 798, 798, 800, 800, 800, 800, 828, 828, 829, 829, 860, 860, 860, 860, 873, 873, 873, 873, 944, 944, 944, 944, 956, 956, 956, 956, 978, 978, 978, 978], "q = (0, 1/2, 0)": [33, 33, 34, 34, 36, 36, 40, 40, 45, 45, 47, 47, 65, 65, 73, 73, 88, 88, 93, 93, 94, 94, 96, 97, 100, 100, 107, 107, 125, 125, 126, 126, 133, 133, 140, 141, 142, 142, 145, 145, 164, 164, 164, 164, 192, 192, 200, 200, 207, 207, 209, 209, 218, 219, 225, 225, 229, 230, 234, 234, 254, 254, 256, 257, 260, 261, 269, 270, 275, 275, 286, 286, 296, 296, 302, 303, 312, 313, 318, 318, 336, 336, 336, 337, 343, 343, 344, 344, 350, 350, 363, 364, 367, 368, 369, 369, 372, 372, 382, 382, 395, 396, 396, 397, 401, 401, 402, 402, 411, 412, 418, 418, 795, 795, 799, 800, 801, 802, 802, 802, 827, 827, 828, 829, 858, 858, 864, 864, 876, 876, 878, 878, 939, 939, 943, 943, 959, 959, 960, 960, 973, 974, 976, 976], "q = (1/2, 1/2, 0)": [33, 33, 33, 33, 38, 38, 38, 38, 46, 46, 46, 46, 71, 71, 71, 71, 87, 87, 88, 88, 96, 96, 96, 96, 105, 105, 105, 105, 124, 124, 124, 124, 138, 138, 138, 138, 143, 143, 143, 143, 161, 161, 162, 162, 198, 198, 199, 199, 211, 211, 211, 211, 219, 219, 219, 219, 230, 230, 230, 230, 256, 256, 256, 256, 265, 265, 266, 266, 279, 279, 279, 279, 301, 301, 301, 301, 314, 314, 315, 315, 334, 334, 335, 335, 343, 343, 343, 343, 359, 359, 360, 360, 368, 368, 368, 368, 377, 377, 377, 377, 396, 396, 397, 397, 400, 400, 400, 400, 416, 416, 416, 416, 797, 797, 797, 797, 802, 802, 802, 802, 827, 827, 828, 828, 861, 861, 861, 861, 877, 877, 877, 877, 941, 941, 941, 941, 959, 959, 959, 959, 975, 975, 975, 975]}, "dispersion_cm-1": {"(ζ, 0, 0)": {"ζ = 0": [0, 0, 0, 24, 25, 31, 34, 40, 41, 42, 44, 44, 44, 45, 50, 51, 57, "…", 964, 969, 976, 978, 985], "ζ = 1/4*": [13, 14, 18, 25, 27, 30, 34, 37, 40, 41, 41, 45, 45, 47, 47, "…", 964, 969, 974, 981, 985], "ζ = 1/2": [23, 23, 23, 23, 31, 31, 36, 36, 38, 38, 40, 40, 45, 45, 48, 48, 59, 59, 59, 59, 70, 70, 77, 77, 79, 79, 94, 94, 108, 108, "…", 948, 948, 960, 960, 964, 964, 971, 971, 984, 984]}, "(0, ζ, 0)": {"ζ = 0": [0, 0, 0, 24, 25, 31, 34, 40, 41, 42, 44, 44, 44, 47, 50, 51, 51, "…", 964, 969, 976, 978, 981], "ζ = 1/4*": [21, 30, 33, 34, 36, 36, 37, 40, 41, 42, 45, 47, 52, 59, 65, "…", 963, 971, 973, 975, 979], "ζ = 1/2": [33, 33, 34, 34, 36, 36, 40, 40, 45, 45, 47, 47, 65, 65, 73, 73, 88, 88, "…", 960, 960, 973, 974, 976, 976]}, "(0, 0, ζ)": {"ζ = 0": [0, 0, 0, 24, 25, 31, 34, 40, 42, 42, 44, 44, 44, 45, 47, 50, 51, "…", 964, 969, 976, 981, 998], "ζ = 1/4*": [10, 22, 23, 27, 27, 31, 35, 39, 40, 44, 45, 46, 47, 47, 50, "…", 964, 971, 975, 991, 999], "ζ = 1/2": [18, 18, 30, 30, 33, 33, 36, 36, 44, 44, 46, 46, 48, 48, 55, 55, 59, 59, 61, 61, 69, 69, 74, 74, 75, 75, 92, 92, 104, 104, "…", 947, 947, 959, 959, 963, 963, 974, 974, 998, 998]}}, "density_of_states": {"bin_width_cm-1": 50, "percent_of_modes": [9, 9, 11, 6, 7, 8, 11, 12, 5, 0, 0, 0, 0, 0, 0, 3, 5, 5, 3, 6]}, "mean_frequency_cm-1": 369, "mean_frequency_by_element_cm-1": {"Tl": 43, "Cr": 306, "Mo": 298, "O": 436}, "debye_temperature_of_the_mean_frequency_K": 708, "widest_gap_cm-1": 330, "branch_groups": [{"branches": 112, "range_cm-1": [0, 440], "kinetic_energy_percent": {"O": 61, "Mo": 18, "Cr": 11, "Tl": 11}}, {"branches": 24, "range_cm-1": [770, 949], "kinetic_energy_percent": {"O": 84, "Mo": 16}}, {"branches": 8, "range_cm-1": [955, 999], "kinetic_energy_percent": {"O": 93}}], "zero_point_energy_meV_per_atom": 68.6, "vibrational_free_energy_meV_per_atom": {"50 K": 68, "100 K": 65, "200 K": 51, "298 K": 30, "600 K": -70, "1000 K": -257}, "vibrational_entropy_J_per_K_mol_atoms": {"50 K": 3.5, "100 K": 8.4, "200 K": 17.2, "298 K": 24.1, "600 K": 38.7, "1000 K": 50.7}, "isochoric_heat_capacity_J_per_K_mol_atoms": {"50 K": 4.9, "100 K": 9.7, "200 K": 15.6, "298 K": 18.7, "600 K": 22.7, "1000 K": 24.0}, "isochoric_specific_heat_at_298_K_J_per_g_K": 0.39, "mean_on_site_force_constant_N_per_m": {"Tl": 28, "Cr": 329, "Mo": 948, "O": 264}, "rms_displacement_along_one_axis_at_298_K_Å": null, "rms_displacement_along_one_axis_at_0_K_Å": null, "rms_displacement_by_axis_at_298_K_Å": null}, "ground_state": {"method": "r²SCAN+U", "program": "dft", "energy_above_hull_meV_per_atom": 0, "magnetic_order": "antiferromagnetic"}, "notes_on_the_results": {"notes": ["No mode is imaginary at the wavevectors that were calculated. Between them the interpolation dips to 7i cm⁻¹ in a few modes, which is probably its own error.", "The zone's boundary is listed only where a wave doubles the cell. The softest mode there has 43% of its kinetic energy on Tl, 32% on O and 21% on Mo, and moves the atoms mostly along b. O moves furthest.", "The displacements are unsettled and may be far off, and the sums at 50 to 200 K are less sure than the rest, since they rest on the longest waves, which the interpolation makes too soft.", "The forces are those of its calculated antiferromagnetic order at 0 K.", "The dispersion's lines are in the reciprocal axes of the conventional cell, and run from Γ up to the wave that doubles the primitive cell. A point with * is interpolated, which is least sure for the lowest branches, and can make a real mode imaginary. At ζ = 0 the longitudinal modes have their shift for that direction. The moments make some equivalent directions unlike. Each line is only one of those, and its indices don't say which. Here the interpolation may well make the lowest modes too soft. Only the lowest and the highest modes are listed, and … stands for the rest."]}, "run_times": {"this_property": ["r²SCAN+U single point, 325 runs (spin-polarised): from 69 s (96 atoms, 16 k-points) to 12 min (192 atoms, 8 k-points) on 16 vCPUs, summing to 19 h.", "PBEsol+U single point (96 atoms, 8 k-points, spin-polarised): 43 s on 16 vCPUs (Intel Xeon).", "PBEsol+U relaxation, 2 runs (96 atoms, spin-polarised): 58 s (8 k-points, 7 steps) and 75 s (32 k-points, 2 steps) on 16 vCPUs (AMD EPYC).", "PBEsol+U single point with band energies, 3 runs (96 atoms, 32 k-points, spin-polarised): from 68 s (bands at 12 k-points) to 2.0 min (bands at 26 k-points) on 16 vCPUs (AMD EPYC), summing to 5.2 min.", "PBEsol+U DFPT permittivity and Born charges with their ground state (96 atoms, 12 k-points, further k-points of its own for the field's response, spin-polarised): 5.8 min on 16 vCPUs (AMD EPYC).", "phonopy, phonon spectrum and thermal properties from given force constants (48 atoms): 49 s on 4 vCPUs (Intel Xeon).", "phonopy, phonon density of states from given force constants (48 atoms): 5 s on 4 vCPUs (Intel Xeon).", "phonopy, phonon dispersion from given force constants (48 atoms): 3 s on 4 vCPUs (Intel Xeon).", "Together these used 309 vCPU-hours."]}}